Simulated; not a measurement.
{"material": "amorphous Hf₇₄Si₂₆ oxide", "nominal_atomic_percent": {"Hf": 24.67, "O": 66.67, "Si": 8.67}, "how_its_cells_were_made": "The learned potential PET-MAD-S 1.6 cooled 6 melts of about 102 atoms (starting temperature 4300 to 4400 K) at 94 to 98 K/ps, with its pressure corrected to DFT's, to 45% of their starting temperature, and then to 300 K in a few ps. VASP, in r²SCAN+rVV10 without spin, then relaxed each glass's atoms and volume at 0 K. Springs kept the hot anions from pairing. So fast a quench leaves more disorder than a real glass has, and the composition may really crystallise or unmix.", "cell": "Number 6 of 6. One cell's values scatter about the glass's.", "atoms_in_the_cell": {"Hf": 25, "O": 68, "Si": 9}, "structure": {"method": "A learned potential's quench, last relaxed in r²SCAN+rVV10 by our DFT code.", "cubic_cell_side_angstrom": 10.931, "positions_angstrom": {"Hf": [[0.4, 3.17, 9.41], [2.16, 6.22, 9.64], [4.67, 1.01, 9.5], [10.43, 4.68, 6.91], [0.15, 7.71, 7.63], [2.36, 2.64, 1.57], [9.36, 10.88, 3.33], [6.0, 9.23, 4.49], [10.91, 5.13, 1.07], [8.51, 6.99, 5.8], [0.93, 5.41, 4.1], [8.62, 7.03, 2.17], [7.78, 2.21, 8.85], [2.76, 3.99, 7.28], [1.55, 10.0, 5.44], [8.91, 3.69, 4.03], [8.2, 2.18, 1.08], [5.09, 6.62, 0.68], [6.08, 6.07, 3.98], [7.42, 10.0, 9.78], [3.24, 6.92, 5.86], [5.59, 6.68, 8.36], [8.46, 5.38, 9.72], [4.97, 3.09, 4.02], [7.42, 1.22, 5.53]], "O": [[3.98, 10.38, 8.51], [6.54, 6.75, 2.08], [5.3, 1.32, 5.38], [0.73, 3.31, 0.47], [3.86, 7.72, 1.85], [9.34, 6.41, 7.98], [8.1, 5.63, 3.85], [3.93, 2.1, 7.79], [0.17, 9.98, 7.15], [0.9, 3.21, 7.36], [1.08, 5.82, 7.78], [8.66, 5.62, 0.78], [10.66, 3.96, 5.0], [4.21, 8.04, 7.31], [1.34, 8.55, 2.06], [5.52, 9.87, 2.7], [1.69, 8.11, 6.26], [9.31, 3.49, 2.14], [5.88, 2.73, 9.74], [4.72, 4.72, 0.42], [1.13, 7.88, 9.26], [3.71, 2.16, 2.9], [3.87, 2.29, 0.13], [6.12, 8.77, 8.7], [6.73, 6.83, 6.62], [10.23, 7.37, 0.69], [6.44, 0.52, 8.61], [9.97, 0.97, 1.61], [2.34, 6.87, 3.84], [4.07, 6.93, 9.86], [1.61, 0.87, 1.25], [7.48, 7.91, 4.2], [9.14, 1.65, 4.49], [9.43, 3.41, 8.27], [6.68, 6.54, 10.13], [7.52, 0.47, 2.05], [2.25, 5.16, 5.64], [8.69, 0.57, 7.09], [10.93, 9.91, 0.28], [0.1, 10.51, 4.27], [9.62, 8.97, 2.45], [5.82, 4.6, 5.57], [9.08, 9.52, 8.81], [3.49, 2.97, 5.54], [7.28, 9.16, 0.7], [4.86, 7.49, 4.7], [8.42, 4.69, 6.1], [8.25, 0.9, 10.33], [8.2, 3.45, 10.42], [1.7, 5.97, 0.55], [4.79, 4.87, 3.19], [6.81, 4.86, 8.25], [1.42, 4.17, 2.67], [7.02, 2.7, 6.96], [2.89, 9.3, 4.04], [10.52, 6.45, 5.69], [10.51, 5.01, 9.96], [2.31, 4.1, 9.3], [7.66, 10.46, 4.5], [5.67, 9.94, 6.33], [2.82, 0.41, 6.04], [5.62, 10.92, 0.14], [9.1, 8.79, 6.4], [3.98, 5.61, 7.48], [6.27, 2.81, 1.43], [0.1, 1.27, 9.96], [10.38, 6.07, 2.88], [7.03, 2.79, 4.14]], "Si": [[6.94, 4.33, 6.71], [5.25, 3.22, 0.26], [2.68, 8.16, 2.87], [4.97, 9.42, 7.69], [10.86, 8.69, 1.32], [6.41, 10.35, 1.46], [0.21, 0.57, 0.49], [9.48, 10.09, 7.33], [3.92, 1.54, 6.23]]}}, "density": {"method": "The volume that VASP's r²SCAN+rVV10 gave after the learned potential's quench.", "known_error": "It was 4% from the measured density (root mean square) in 45 oxide glasses and dense films.", "g_per_cm3": 7.38}, "thermal_conductivity": {"method": "Calculated by the harmonic theory of Allen and Feldman, in r²SCAN+rVV10 without spin, by our plane-wave PAW DFT code. That relaxed the cell's atoms again at its volume, to 0.003 eV/Å, and found its force constants by perturbation theory, at 500 eV and Γ. They were interpolated to 4×4×4 wavevectors, with the long-ranged forces of the Born charges. A mode's diffusivity sums its couplings to the others by the heat flux, and we gave that sum's delta function a Gaussian's standard deviation of 1.2 meV, which is four spacings of the lower half of the modes. The modes have Bose–Einstein statistics, and the structure is frozen at every temperature. Anharmonicity, the long free paths of sound waves, any electrons' heat and a film's interfaces are left out.", "known_error": "It usually reads low, and it failed its check on films. For about 55 bulk oxide glasses at room temperature, it gave a median 0.8 of the measured value, and 0.65 to 1.1 for eight in ten. About a quarter of those were measured as diffusivities, which we multiplied by our own heat capacities. For 19 oxide and nitride films the median was 0.8 too, but that range was 0.5 to 1.6, and it predicted the changes between one laboratory's films no better than assuming none. In–Zn and In–Ga–Zn oxides read 0.45 to 0.75, and no oxide of Hf or Zr could be checked. Other temperatures are nearly unchecked, and the cold values can be much lower still, as Si₃N₄'s was at 100 K.", "at_300_k_w_per_m_k": 0.635, "along_x_y_and_z_at_300_k_w_per_m_k": [0.622, 0.621, 0.662], "by_temperature_w_per_m_k": {"100 K": 0.321, "150 K": 0.435, "200 K": 0.522, "250 K": 0.587, "300 K": 0.635, "400 K": 0.698, "500 K": 0.735, "600 K": 0.758}}, "dielectric_response": {"method": "Perturbation theory in r²SCAN+rVV10 by our DFT code, on a shifted 2×2×2 mesh, with the ions' part from the harmonic modes at Γ. One soft mode can dominate that part in a cell.", "known_error": "These weren't themselves checked against measurements. In 356 oxide cells both constants were a median 2% above those of a method in VASP, whose static constant erred by about 25% against measured oxides. That one was 1.6 to 1.8 times too high for five of nine films with much La or Zr, and only 0.4 to 0.6 of the four highest measured constants, those of Nb₂O₅, SrTa₂O₆, LaLuO₃ and a bismuth borate.", "electronic_dielectric_constant": 3.68, "static_dielectric_constant": 13.1, "mean_born_charges_e": {"Hf": 4.77, "O": -2.22, "Si": 3.55}}, "run_times": ["r²SCAN+rVV10 relaxation, perturbation theory with a field and Allen–Feldman sums in our DFT code (102 atoms): 786 s on 16 vCPUs (AMD EPYC)."]}